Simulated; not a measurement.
{"formula": "CaMg2Pd4Sn", "space_group": "R-3m", "property": "Mössbauer parameters", "of": {"nucleus": "119Sn"}, "method": {"name": "r²SCAN", "program": "dft", "known_error": "In our tests its isomer shifts missed 27 measured ones by 0.12 mm/s on average, and its splittings were typically a quarter off, and too large for tin(II)."}, "notes": ["The parameters are for atoms at rest. Velocities are for the γ ray of 23.87 keV. The splitting has the sign of eQVzz, for the excited level's tabulated quadrupole moment Q of −132 mb (Stone, IAEA, INDC(NDS)-0833, 2021).", "The isomer shift is against CaSnO₃ or SnO₂, from the density at the nucleus by a straight line that is fitted to the measured shifts of 27 sites. How well it ranks similar crystals hasn't been tested.", "Spin–orbit coupling is left out, which can move the gradients at and beside Sn. In our tests it moved some heavy elements' by next to nothing, and Bi's in Bi₂Se₃ by over half."], "structure": {"cell": {"a": 4.64, "c": 22.69}, "sites": [["Ca", "3a", 0, 0, 0], ["Mg", "6c", 0, 0, 0.25], ["Pd", "6c", 0, 0, 0.1303], ["Pd", "6c", 0, 0, 0.3818], ["Sn", "3b", 0, 0, 0.5]], "relaxed_in": "r²SCAN", "starting_structure": "a calculated one from the Alexandria database"}, "values": {"sites": {"Sn": {"isomer_shift_mm_per_s": 1.38, "quadrupole_splitting_mm_per_s": 0.4, "Vzz_1e21_V_per_m2": -4.88, "asymmetry": 0, "Vzz_axis": "along c (towards a neighbouring Pd)"}}}, "ground_state": {"method": "r²SCAN", "program": "dft", "energy_above_hull_meV_per_atom": 94, "magnetic_order": "none"}, "notes_on_the_results": {"notes": ["By Löwdin's projections, Sn's valence shell holds 1.40 s and 3.27 p electrons, of which the p orbital along the axis of Vzz holds 1.11 electrons, and the two across it 1.08 each on average. These counts move charge from anions to cations, so they compare only between sites with like neighbours, and to about 0.03 electron. In our tests an imbalance of under 0.2 electron followed the gradient poorly. In a few test crystals an s electron was worth about +3.6 mm/s of shift, and a p electron −0.4."]}, "run_times": {"this_property": ["r²SCAN single point with electric field gradients (8 atoms, 2,916 k-points): 12 s on 16 vCPUs (AMD EPYC).", "r²SCAN single point with electric field gradients (8 atoms, 1,372 k-points): 28 s on 4 vCPUs (Intel Xeon).", "r²SCAN single point (8 atoms, 784 k-points): 19 s on 4 vCPUs (AMD EPYC).", "Together these used 6.3 vCPU-minutes."]}}